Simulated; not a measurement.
{"formula": "Y3RhZn2", "space_group": "Cmmm", "property": "optical response and colour of a metal", "method": {"name": "r²SCAN", "program": "dft", "known_error": "In our tests on 21 metals, its reflectance near 633 nm missed the measured one by 4 percentage points in the median, but by 19 to 28 in copper, TiN and AuAl₂, and in an earlier test by 38 in VN."}, "notes": ["The spectrum is that of independent particles, without local fields or spin–orbit coupling. The free electrons' damping isn't calculated, but taken as 0.1 eV. The transitions between bands are smeared by 0.1 eV, and their lifetimes, which would smooth peaks and dips, are left out.", "A reflectance is a flat surface's at normal incidence, and the colour is that of its mirror reflection in daylight. They and ε are means over polarisations. The film is free-standing and has that mean ε, and the sunlight is AM1.5G. The sphere is far smaller than the wavelength, and a value for a range is a mean over photon energy.", "The lowest plasmon is taken as the first energy at which ε₁ rises through zero with an ε₂ under 2, or under 5 if that zero is sharp. The strongest peak of energy loss can lie far higher. Over 8 eV ε₁ often grazes zero, so the plasmon can be many eV wide, and another zero could have counted. Its energy hasn't been tested against measurement."], "caution": "The crystal's structure or ground state is in some doubt; see the notes after the results.", "structure": {"cell": {"a": 4.957, "b": 14.875, "c": 7.045}, "sites": [["Y", "4k", 0, 0, 0.2437], ["Y", "8n", 0, 0.3303, 0.2397], ["Rh", "4i", 0, 0.164, 0], ["Zn", "2b", 0.5, 0, 0], ["Zn", "2c", 0.5, 0, 0.5], ["Zn", "4j", 0, 0.1662, 0.5]], "relaxed_in": "r²SCAN", "starting_structure": "a guess, made by putting other elements into another crystal's structure, and relaxing or resizing it with learned potentials"}, "values": {"unscreened_plasma_energy_of_free_electrons_eV": 3.46, "least_unscreened_plasma_energy_over_polarisations_eV": 3.31, "polarisation_of_plasmon_and_onset": "none, as they are those of the mean ε", "lowest_plasmon_eV": 12.54, "interband_onset_eV": null, "reflectance_percent": {"450 nm": 42, "550 nm": 42, "633 nm": 49, "650 nm": 51}, "permittivity_at_633_nm": {"ε1": -2.6, "ε2": 11}, "interband_ε2": {"0.5 eV": 89, "0.75 eV": 47, "1 eV": 29, "1.25 eV": 21, "1.5 eV": 15, "2 eV": 11, "3 eV": 10, "5 eV": 8.9}, "plasmonic_quality_−ε1/ε2_at_633_nm": 0.23, "colour_CIELAB": {"L*": 72, "a*": 5, "b*": 2, "C*": 5}, "sunlight_absorbed_by_an_opaque_piece_percent": 43, "daylight_through_a_10_nm_film_percent": 39, "width_of_hyperbolic_range_eV": 0.0, "absorption_of_a_small_sphere_in_water_um2_per_um3": {"400 to 700 nm": 21, "700 to 1350 nm": 7.3}, "mean_interband_ε2_from_800_to_2500_nm": 35}, "ground_state": {"method": "r²SCAN", "program": "dft", "energy_above_hull_meV_per_atom": 7, "magnetic_order": "none"}, "notes_on_the_results": {"notes": ["The free electrons' plasma energy is 3.46 eV (3.5 along a, 3.5 along b and 3.3 along c). The mean ε₁ first rises through zero at 2.20 eV, but with an ε₂ of 10 that is too damped to count as a plasmon. The lowest zero that is sharp, or has little loss, is the plasmon at 12.54 eV.", "The mean ε₂ of the transitions between bands is already over 1 at 0.3 eV, the lowest energy that is looked at, so no onset is given. A clear window, in which it stays under 1 just above the plasmon, is looked for only where the plasmon lies under 5 eV.", "At 633 nm, depending on the polarisation, it reflects 47% along a, 50% along b and 51% along c, a contrast of 5 points by the unrounded values.", "The absorption of a small sphere of it in water has no strong, clear peak between 0.5 and 5 eV, but rises to 60 μm² per μm³ by 5 eV. The sphere's plasmon needs ε₁ near −3.5 and a small ε₂.", "From 2.17 eV to 2.47 eV, ε₁ is negative for one polarisation and positive for another, and that is the widest of several such stretches. But to count as hyperbolic it has to be larger in size than ε₂ in both, and no such range is 0.05 eV wide. Within that stretch it comes nearest at 2.20 eV, where ε is 0.32 + 9.5i along a, −0.04 + 9.7i along b and −0.37 + 12i along c.", "The remaining notes are on the crystal's structure and ground state.", "Learned potentials relaxed some other structures of this formula and put them higher, and DFT didn't calculate them, so one may still be lower."]}, "run_times": {"this_property": ["r²SCAN single point with independent-particle optics (12 atoms, 216 k-points, 108-point k-mesh for the optics, 189 bands, k·p interpolation between the k-points): 2.0 min on 4 vCPUs (AMD EPYC)."]}}